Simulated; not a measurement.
{"fragment": "O2", "formula": "O2", "face": "tetragonal MoSi₂(112)", "about": "Part of a network of reactions for the thermal atomic layer deposition of MoSi2 on itself. The slab was cut from the crystal at rev-vdW-DF2's lattice (a = 3.215, c = 7.867 Å), and is 8.3 Å thick, with its lowest 57% of atoms held and Si outermost. In rev-vdW-DF2 it had the lowest surface energy of 19 endings of 9 low-index faces that aren't polar, each in its smallest cell, at chemical potentials midway between those of the film's equilibria with its two neighbouring solids. In rev-vdW-DF2's tests of this slab with Cl, CO and an adatom, a finer k-mesh than the energies' moved an energy of adsorption by up to 0.02 eV (1.8%), a wider cell (where the site was the same) by 0.03 eV (2.3%), and more held layers by 0.09 eV (7.4%), where the percentages are of those energies' mean size. Its outer atoms shift off their symmetric places, in patterns that lie within 0.02 eV a cell of one another. The film is taken to be this form of the crystal, though it may grow in another, or be amorphous.", "method": "Plane-wave PAW DFT. rev-vdW-DF2 made the structures and vibrations, from starts that learned potentials proposed, and r²SCAN+rVV10, optB88-vdW and RPBE are single points on those structures. optB88-vdW is close kin to rev-vdW-DF2, so their agreement shows little, and RPBE has no dispersion, so it binds large fragments too weakly. A star marks what is adsorbed. Each fragment is alone in its cell on a clean face, where a film that grows is crowded and rough. Energies are electronic, with no zero-point energy unless they say so. The slab is Mo24Si60, with its lowest 48 atoms held, in a cell of 1.24 nm² by 22.5 Å, with a dipole correction. Its k-mesh is 2×2 shifted for structures and 3×3 for energies, which are extrapolated from a Gaussian smearing of 0.2 eV. Each energy had a search for lower electronic states. rev-vdW-DF2's also tested for a magnet, and the other methods have spin only where it found one. Free molecules and solids were relaxed in rev-vdW-DF2 too, in cells and meshes of their own, and each method has one cutoff for them and the slab. Atoms count as bonded within 1.22 times the sum of their covalent radii plus 0.1 Å, and hollows of different stacking aren't told apart. Wavenumbers are with the slab held still, so by the reduced mass the stretch of a bond to one of its atoms is too low, by up to about half where that atom is much the lighter.", "search": "The learned potential PET-MAD relaxed 40 starts, which were made by bringing the free molecule down onto the face, and as that could put its centre on the slab, 24 more that were docked. It then tried 16 changes to the lowest. Another learned potential relaxed 48 more starts. DFT relaxed 2 of the proposed structures.", "known_errors": ["Against 9 binding energies of H, O and small molecules on Ru, Rh and Ir, derived from measurements, the mean absolute error was 0.33 eV (29% of the mean size) in rev-vdW-DF2, 0.49 (43%) in r²SCAN+rVV10, 0.33 (29%) in optB88-vdW and 0.29 (25%) in RPBE. In rev-vdW-DF2, all of them were too strong. RPBE's error is mostly that of NH₃ and two alkanes, which it binds too weakly or not at all. In rev-vdW-DF2, 7 differences between them of over 0.2 eV (0.61 on average) were 25% off, and 100% had the right sign. So rev-vdW-DF2 missed our pass mark (0.2 eV and 25%, with differences under 50% off and 85% right in sign). Trends between faces are barely tested. No measured case had a halogen, a precursor or a large ligand, or was on Mo or a compound.", "A random 75 early fragments were searched again, about three times as hard and from another seed. In rev-vdW-DF2 that found a state over 0.1 eV lower (3% of a mean formation energy) in 6 of them, by at most 0.8 eV. The larger ones among them had had about 50 to 65 starts on PET-MAD, where later ones have 112."], "first_starts_that_became_something_else_on_PET-MAD": {"2 O*": 29}, "adsorption_energy_eV": {"reaction": "O2(g) → O2*", "unpaired_electrons_in_the_gas": 2, "rev-vdW-DF2": -2.32, "r²SCAN+rVV10": -2.31, "optB88-vdW": -2.5, "RPBE": -1.65, "range": "0.85 eV, 39% of their mean size (0.19 eV without RPBE)", "signs": "agree"}, "formation_energy_eV": {"reaction": "2 H2O(g) → O2* + 2 H2(g)", "rev-vdW-DF2": 2.53, "r²SCAN+rVV10": 2.66, "optB88-vdW": 2.27, "RPBE": 3.07, "range": "0.80 eV, 30% of their mean size (0.39 eV without RPBE)", "signs": "agree"}, "desorption": {"about": "Whole, by detailed balance with an ideal gas, assuming that every collision sticks with no barrier, on 15 sites a nm². It may react sooner. The adsorbate's atoms vibrate harmonically on a rigid slab, with imaginary modes and those under 50 cm⁻¹ raised to that, which understates the entropy of what is loosely bound.", "°C": [200, 300, 400], "rev-vdW-DF2_zero_point_change_on_adsorbing_eV": 0.04, "free_energy_of_adsorption_at_10_Pa_eV": {"rev-vdW-DF2": [-1.11, -0.87, -0.62], "r²SCAN+rVV10": [-1.11, -0.86, -0.62], "optB88-vdW": [-1.29, -1.04, -0.8], "RPBE": [-0.45, -0.2, 0.04]}, "log10_rate_constant_per_s": {"rev-vdW-DF2": [-7.7, -3.5, -0.6], "r²SCAN+rVV10": [-7.6, -3.4, -0.5], "optB88-vdW": [-9.6, -5.0, -1.9], "RPBE": [-0.6, 2.4, 4.4], "range": [9.0, 7.4, 6.3], "range_without_RPBE": [2.0, 1.6, 1.4]}}, "in_rev-vdW-DF2": {"bonded": "O to 1 Si (×2)", "bonds_to_the_slab_Å": {"O1–Si(s)": [1.73], "O2–Si(s)": [1.73]}, "own_bonds_Å": {"O1–O2": 1.52}, "bader_charge_e": -1.62, "bader_charges_e": {"O1": -0.8, "O2": -0.82}, "work_function_eV": {"clean": 4.58, "with_it": 5.06}, "largest_move_of_a_slab_atom_Å": 0.98, "wavenumbers_cm-1": "132 137 265 503 568 593", "structure_Å": "O1 0.00 0.00 1.73; O2 1.51 -0.07 1.63; Si(s) -0.65 -0.05 0.13; Si(s) 2.27 0.43 0.16"}, "doubts": ["Some of these results are doubtful; see the notes after them."], "notes_on_the_results": {"doubts": ["It moves an atom of the slab by 0.98 Å, so it doesn't simply lie on the face as that was cut.", "In DFT 1 of its 2 starts didn't stay whole, and the lowest of those became 2 O*, so this minimum may be a high and short-lived one, whose energy is no guide to how strongly the face binds it."]}, "run_times": ["a search for a fragment's poses with the learned potential PET-MAD (86 atoms): 412 s on 16 vCPUs (AMD EPYC).", "relaxations with a learned potential, and not DFT (86 atoms): 8 s on one shared H100.", "rev-vdW-DF2 relaxation of a slab, 3 runs (84 to 86 atoms): 23 to 207 s each on 16 vCPUs (AMD EPYC).", "rev-vdW-DF2 single point on a slab, with a search for lower electronic states, 3 runs (84 to 86 atoms): 14 to 203 s each on 16 vCPUs (AMD EPYC).", "r²SCAN+rVV10 single point on a slab, with a search for lower electronic states, 2 runs (84 to 86 atoms): 67 to 110 s each on 16 vCPUs (AMD EPYC).", "optB88-vdW single point on a slab, with a search for lower electronic states, 2 runs (84 to 86 atoms): 30 to 36 s each on 16 vCPUs (AMD EPYC).", "RPBE single point on a slab, with a search for lower electronic states, 2 runs (84 to 86 atoms): 15 to 31 s each on 16 vCPUs (AMD EPYC).", "rev-vdW-DF2 force constants of an adsorbate by finite differences in the DFT code (86 atoms): 157 s on 16 vCPUs (AMD EPYC)."]}